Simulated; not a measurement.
{"formula": "ScV2Al20", "space_group": "Fd-3m", "property": "dilute substitutional solute", "of": {"solute": "Ta"}, "method": {"name": "r²SCAN supercell, relaxed in a fixed cell and corrected for its strain", "program": "dft", "known_error": "In pure non-magnetic metals, plain r²SCAN missed 22 measured heats of solution by 0.13 eV on average and up to 0.5, 32 changes of volume by 0.6 Å³ and up to 3.8, with transition metals' the worst, and 18 bindings with a vacancy by 0.07 eV and up to 0.2, and all three heats at saturation were 0.3 to 0.7 eV too high; no compound was checked."}, "notes": ["One atom of Ta took the place of one of Al or V or Sc in a supercell of 92 atoms that repeats every 10.1 Å, and the atoms were relaxed in the fixed cell. Each of five unlike sites was calculated.", "An element's sites are numbered in the order in which the structure lists them."], "caution": "Some of these results are doubtful; see the notes after them.", "structure": {"origin_choice": 2, "cell": {"a": 14.323}, "sites": [["Sc", "8a", 0.125, 0.125, 0.125], ["V", "16d", 0.5, 0.5, 0.5], ["Al", "16c", 0, 0, 0], ["Al", "48f", 0.4862, 0.125, 0.125], ["Al", "96g", 0.0594, 0.0594, 0.3244]], "relaxed_in": "r²SCAN", "starting_structure": "a measured one from the Crystallography Open Database"}, "values": {"replaces": "Al", "site": ["Al", "16c", 0, 0, 0], "heat_of_solution_from_its_element_eV": -1.35, "chemical_potential_of_the_replaced_atom_for_that_heat_from_its_element_eV": 0.0, "heat_of_solution_at_saturation_eV": 0.13, "change_of_volume_Å3_per_solute_atom": -2.7}, "ground_state": {"method": "r²SCAN", "program": "dft", "energy_above_hull_meV_per_atom": 17, "magnetic_order": "none"}, "notes_on_the_results": {"notes": ["Its heat of solution on Al1 is −1.35 eV, counted from bcc Ta (space group Im-3m), so dissolving it gives off heat. That is for the growth of the host that favours the solute most, with a chemical potential, counted from the element at 0 K, of 0.00 eV for Al, in equilibrium with elemental Al. The heat would be −0.95 eV on V, −0.22 eV on Al3, 0.10 eV on Al2 and 0.32 eV on Sc, in the growth that favours each. At saturation the heat on Al1 is 0.13 eV, with chemical potentials, counted from the elements at 0 K, of −1.48 eV for Ta and 0.00 eV for Al, in equilibrium with elemental Al and solid TaAl₃ from the Materials Project. The higher the heat at saturation, the less dissolves.", "With the Ta on Al1, relaxing moves the nearest atoms: 12 Al by 0.08 Å inwards; 2 Sc by 0.12 Å outwards. The Ta stays on the site, and as nearest neighbours has 12 Al at 2.98 Å and 2 Sc at 3.22 Å. By the cell's stress and the host's bulk modulus, each atom of Ta would shrink the crystal by 2.7 Å³, or 17% of a mean atom's volume. The Ta has next to no moment.", "On V the Ta would change the volume by +9.6 Å³, and has 12 Al at 2.59 to 2.83 Å. On Al3 it would change the volume by +3.7 Å³, and has 10 Al at 2.65 to 2.89 Å, 1 V at 2.88 Å and 1 Sc at 3.20 Å. On Al2 it would change the volume by +6.6 Å³, and has 2 V at 2.61 Å and 10 Al at 2.70 to 2.78 Å. On Sc it would change the volume by +0.5 Å³, ends 0.76 Å off the site, and has 7 Al at 2.62 to 2.84 Å.", "No site between the atoms was calculated. Each cell was relaxed again after the Ta had been pushed 0.3 Å off its place, so that no symmetry could hold it. That lowered the cell's energy by 0.40 eV for the lone Ta on Sc, and the results above are for that form. A lower form may still have been missed. Zero-point motion and the entropy of vibrations are left out."]}, "run_times": {"this_property": ["Choice of a supercell: 2 s on 16 vCPUs (AMD EPYC).", "r²SCAN single point, 15 runs: from 14 s (46 atoms, 192 k-points) to 3.0 min (92 atoms, 96 k-points) on 16 vCPUs, summing to 18 min.", "r²SCAN relaxation in a fixed cell, 16 runs (92 atoms, 18 k-points): from 27 s (4 steps) to 2.2 min (9 steps) on 16 vCPUs, summing to 15 min.", "Together these used 8.9 vCPU-hours.", "Its runs, timed or not, include those on the perfect crystal, but not any shared ones behind its elements' energies and its competing phases."]}}